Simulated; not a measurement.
{"formula": "C3H12BN", "space_group": "P2_1/c", "property": "band gap", "method": {"name": "HSE06, without phonons or spin–orbit coupling, but for the values that name the coupling", "program": "dft", "known_error": "In our tests on crystals of molecules or rare-gas atoms, HSE06's gap was 2 to 4.6 eV narrower than our G₀W₀'s and 3.8 narrower than one measured band gap, though 0.3 above one edge of absorption."}, "notes": ["Coordinates of k are in the reciprocal axes of the conventional cell."], "values": {"band_gap_eV": 7.63, "gap_type": "direct", "valence_top_at": "Γ", "conduction_bottom_at": "Γ", "least_direct_gap_eV": 7.63, "band_gap_with_spin_orbit_eV": 7.63}, "structure": {"cell": {"a": 9.01, "b": 8.428, "c": 7.192, "beta": 99.56}, "sites": [["C", "4e", 0.0352, 0.1136, 0.298], ["C", "4e", 0.1555, 0.0015, 0.2494], ["C", "4e", 0.3052, 0.0861, 0.2608], ["H", "4e", 0.0221, 0.2162, 0.204], ["H", "4e", 0.0664, 0.158, 0.442], ["H", "4e", 0.0743, 0.5558, 0.2128], ["H", "4e", 0.122, 0.5475, 0.6073], ["H", "4e", 0.1697, 0.599, 0.8471], ["H", "4e", 0.2983, 0.1832, 0.1591], ["H", "4e", 0.3407, 0.1369, 0.4009], ["H", "4e", 0.3243, 0.0399, 0.802], ["H", "4e", 0.3749, 0.6112, 0.1038], ["H", "4e", 0.3971, 0.5681, 0.5903], ["H", "4e", 0.4261, 0.6682, 0.3763], ["H", "4e", 0.431, 0.6168, 0.8117], ["B", "4e", 0.412, 0.5594, 0.2622], ["N", "4e", 0.4267, 0.5214, 0.723]], "relaxed_in": "r²SCAN+rVV10", "starting_structure": "a measured one from the Crystallography Open Database"}, "ground_state": {"method": "r²SCAN+rVV10", "program": "dft", "energy_above_hull_meV_per_atom": 174, "band_gap_eV": 6.64, "magnetic_order": "none"}, "notes_on_the_results": {"notes": ["The valence bands are as high at the zone-boundary point k = (0.5, 0, 0), to within 0.01 eV.", "Spin–orbit coupling doesn't change the gap in r²SCAN on this structure, and so is taken not to change HSE06's.", "The remaining notes are on the crystal's structure and ground state.", "Its volume ends 7% smaller than in the measured structure from which it began. The calculation leaves out thermal and zero-point expansion."]}, "run_times": {"this_property": ["HSE06 single point with band energies (68 atoms, 12 k-points, bands at 6 k-points): 21 s on 16 vCPUs (AMD EPYC).", "r²SCAN single point, 2 runs (68 atoms): 6 s (24 k-points) and 12 s (72 k-points) on 16 vCPUs (AMD EPYC).", "r²SCAN single point with band energies, 2 runs (68 atoms, 24 k-points): 6 s (bands at 10 k-points) and 11 s (bands at 53 k-points) on 16 vCPUs (AMD EPYC).", "r²SCAN+SOC single point with band energies (68 atoms, 24 k-points, with a search for the band edges over many further k-points): 15 s on 16 vCPUs (AMD EPYC).", "Together these used 19 vCPU-minutes.", "Of these, the runs added for a study of the band edges with spin–orbit coupling (methods run: r²SCAN, r²SCAN+SOC) used 13 vCPU-minutes.", "A calculation may also rest on runs that weren't added for it."]}}